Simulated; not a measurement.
{"formula": "MnCuGaAl", "space_group": "Pmmm", "property": "plasma frequency and Fermi velocity", "method": {"name": "r²SCAN", "program": "The DFT code and BoltzTraP2 26.3.1", "known_error": "In our tests on 28 metals, its plasma frequencies missed the measured ones by 13% in the median and were mostly too high, most of all in the magnets Fe and FeSn, at 1.7 and 2.6 times the measured."}, "notes": ["BoltzTraP2 interpolated the bands from 595 irreducible k-points. The sums over the Fermi surface are at 300 K, without spin–orbit coupling. The plasma frequency is Drude's, unscreened. All electrons are taken to have one mean free path λ, which isn't calculated. Correlations that make electrons heavier are left out.", "These are the figures of the magnetic order that is given, and can change much with that order.", "The remaining notes are on the crystal's structure and ground state.", "r²SCAN can give a metal moments that are too large, or that the real one lacks, and can choose the wrong order."], "structure": {"cell": {"a": 3.605, "b": 3.818, "c": 3.885}, "sites": [["Mn", "1a", 0, 0, 0], ["Cu", "1g", 0, 0.5, 0.5], ["Ga", "1f", 0.5, 0.5, 0], ["Al", "1d", 0.5, 0, 0.5]], "relaxed_in": "r²SCAN", "starting_structure": "a calculated one from the Alexandria database"}, "values": {"plasma_frequency_eV": 6.38, "rms_fermi_velocity_1e5_m_per_s": 7.85, "resistivity_times_mean_free_path_1e-16_ohm_m2": 10.6, "lowest_plasma_frequency_eV": 6.06, "highest_plasma_frequency_eV": 6.88, "resistivity_times_mean_free_path_along_best_axis_1e-16_ohm_m2": 9.17, "resistivity_times_mean_free_path_along_worst_axis_1e-16_ohm_m2": 11.7, "spin_polarisation_of_current_percent": 43}, "ground_state": {"method": "r²SCAN", "program": "dft", "energy_above_hull_meV_per_atom": 18, "magnetic_order": "ferromagnetic"}, "notes_on_the_results": {"notes": ["The plasma frequency is 6.88 eV along a, 6.18 along c and 6.06 along b, with a root mean square of 6.38.", "The resistivity times λ is 9.17 × 10⁻¹⁶ Ω m² along a, 11.4 along c and 11.7 along b, with a harmonic mean of 10.6.", "The mean plasma frequency is 5.39 eV for the majority spin and 3.42 eV for the minority spin, which add in squares. In these sums the two spins have 0.12 and 0.21 states per eV and atom, with root-mean-square velocities of 11.0 and 5.28 × 10⁵ m/s. With one relaxation time, the current's spin polarisation is 43%, in favour of the majority spin."]}, "run_times": {"this_property": ["r²SCAN single point with band energies, 3 runs (4 atoms, 3,744 k-points, spin-polarised): from 13 s (bands at 234 k-points) to 22 s (bands at 595 k-points) on 16 vCPUs (AMD EPYC), summing to 52 s.", "BoltzTraP2, band interpolation and Boltzmann transport, 2 runs (4 atoms, 6 bands): 15 s (234 irreducible k-points) and 16 s (595 irreducible k-points) on 4 vCPUs (AMD EPYC).", "Together these used 16 vCPU-minutes."]}}